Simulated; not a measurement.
{"series": "Reduction of Sn(IV) with 2 × fluoride, at a net charge of q, to Sn(II), with no proton", "what_changes": "the net charge q, by protons", "about": "These values are gathered from the members' own records, and the series may have further members that aren't given here. A pair of members is compared in the methods that have both. The methods disagree on it if two put it in opposite orders, each by more than any stated margin, and it's otherwise too close to tell if one is within that margin. Signs are counted likewise. A percentage is null where the mean size is within the margin. Agreement between methods doesn't show that they're right.", "quantities": [{"quantity": "standard potential against the hydrogen electrode, in V, with 12 outer waters", "methods_and_checks": ["Single points in def2-TZVPD and SMD water, with any CCSD(T) in a local approximation (DLPNO) and near its basis limit, on B3LYP-D4's structures and vibrations of the lowest forms that a learned potential proposed, at 25 °C. Any CCSD(T) has ωB97M-V's outer waters. All methods share their arrangements, which scatter by about 6 kJ/mol a solute, so small differences between members may be chance. Against 76 potentials that were measured, or follow from measured constants, ωB97M-V's values with 12 outer waters were 0.20 V off on average (34% of their mean size), with a mean error of +0.12. The other methods' average misses were: PBE0-D3(BJ) 0.19, r²SCAN-D4 0.31, CCSD(T) 0.08 (on 12). Between like-charged cases that differ only in the ion or the ligand, the 104 changes were off by 35% of their measured mean size, and 96% of the 83 of 0.2 V or more had the right sign. Within one oxidation state, the 46 changes were off by 14% of their measured mean size, and 100% of the 35 of 0.2 V or more had the right sign. The check of ωB97M-V, whose marks were 0.3 V, 50% and 85%, was passed."], "members": [{"member": "q = +2", "note": "[SnF₂(H₂O)₄]²⁺ + 2 e⁻ ⇌ [SnF₂(H₂O)] + 3 H₂O.", "ωB97M-V": 0.12, "PBE0-D3(BJ)": 0.27, "r²SCAN-D4": 0.09, "CCSD(T)": 0.09}, {"member": "q = 0", "note": "[SnF₂(OH)₂(H₂O)₂] + 2 e⁻ ⇌ [SnF₂(OH)₂]²⁻ + 2 H₂O.", "ωB97M-V": -0.38, "PBE0-D3(BJ)": -0.24, "r²SCAN-D4": -0.36, "CCSD(T)": -0.49}], "agreement": {"margin": 0.05, "all methods": {"on_each_member's_sign": {"agree": 2, "disagree": 0}, "on_each_pair's_order": {"agree": 1, "disagree": 0}}, "PBE0-D3(BJ) against ωB97M-V": {"on_each_member's_sign": {"agree": 2, "disagree": 0}, "on_each_pair's_order": {"agree": 1, "disagree": 0}, "mean_difference": 0.145, "mean_absolute_difference_as_percent_of_the_mean_size": 58.0, "mean_absolute_difference_in_changes_between_members_as_percent_of_their_mean_size": 2.0}, "r²SCAN-D4 against ωB97M-V": {"on_each_member's_sign": {"agree": 2, "disagree": 0}, "on_each_pair's_order": {"agree": 1, "disagree": 0}, "mean_difference": -0.005, "mean_absolute_difference_as_percent_of_the_mean_size": 10.0, "mean_absolute_difference_in_changes_between_members_as_percent_of_their_mean_size": 10.0}, "CCSD(T) against ωB97M-V": {"on_each_member's_sign": {"agree": 2, "disagree": 0}, "on_each_pair's_order": {"agree": 1, "disagree": 0}, "mean_difference": -0.07, "mean_absolute_difference_as_percent_of_the_mean_size": 28.0, "mean_absolute_difference_in_changes_between_members_as_percent_of_their_mean_size": 16.0}}}, {"quantity": "standard potential against the hydrogen electrode, in V, with no outer waters", "methods_and_checks": ["Single points in def2-TZVPD and SMD water, with any CCSD(T) in a local approximation (DLPNO) and near its basis limit, on B3LYP-D4's structures and vibrations of the lowest forms that a learned potential proposed, at 25 °C. Each species' form was chosen by ωB97M-V, allowing for outer waters, and so needn't be its lowest without them, or in another method. Against 76 potentials that were measured, or follow from measured constants, ωB97M-V's values with no outer waters were 0.47 V off on average (83% of their mean size), with a mean error of +0.43. The other methods' average misses were: PBE0-D3(BJ) 0.36, r²SCAN-D4 0.27, LC-ωPBE-D3(BJ) 0.44, CCSD(T) 0.29 (on 12). Between like-charged cases that differ only in the ion or the ligand, the 104 changes were off by 29% of their measured mean size, and 99% of the 83 of 0.2 V or more had the right sign. Within one oxidation state, the 46 changes were off by 18% of their measured mean size, and 100% of the 35 of 0.2 V or more had the right sign. The check of ωB97M-V, whose marks were 0.3 V, 50% and 85%, was missed."], "members": [{"member": "q = +2", "note": "[SnF₂(H₂O)₄]²⁺ + 2 e⁻ ⇌ [SnF₂(H₂O)] + 3 H₂O.", "ωB97M-V": 0.91, "PBE0-D3(BJ)": 0.83, "r²SCAN-D4": 0.71, "LC-ωPBE-D3(BJ)": 0.68, "CCSD(T)": 0.78}, {"member": "q = 0", "note": "[SnF₂(OH)₂(H₂O)₂] + 2 e⁻ ⇌ [SnF₂(OH)₂]²⁻ + 2 H₂O.", "ωB97M-V": -0.33, "PBE0-D3(BJ)": -0.44, "r²SCAN-D4": -0.52, "LC-ωPBE-D3(BJ)": -0.57, "CCSD(T)": -0.54}], "agreement": {"margin": 0.05, "all methods": {"on_each_member's_sign": {"agree": 2, "disagree": 0}, "on_each_pair's_order": {"agree": 1, "disagree": 0}}, "PBE0-D3(BJ) against ωB97M-V": {"on_each_member's_sign": {"agree": 2, "disagree": 0}, "on_each_pair's_order": {"agree": 1, "disagree": 0}, "mean_difference": -0.095, "mean_absolute_difference_as_percent_of_the_mean_size": 15.3, "mean_absolute_difference_in_changes_between_members_as_percent_of_their_mean_size": 2.4}, "r²SCAN-D4 against ωB97M-V": {"on_each_member's_sign": {"agree": 2, "disagree": 0}, "on_each_pair's_order": {"agree": 1, "disagree": 0}, "mean_difference": -0.195, "mean_absolute_difference_as_percent_of_the_mean_size": 31.5, "mean_absolute_difference_in_changes_between_members_as_percent_of_their_mean_size": 0.8}, "LC-ωPBE-D3(BJ) against ωB97M-V": {"on_each_member's_sign": {"agree": 2, "disagree": 0}, "on_each_pair's_order": {"agree": 1, "disagree": 0}, "mean_difference": -0.235, "mean_absolute_difference_as_percent_of_the_mean_size": 37.9, "mean_absolute_difference_in_changes_between_members_as_percent_of_their_mean_size": 0.8}, "CCSD(T) against ωB97M-V": {"on_each_member's_sign": {"agree": 2, "disagree": 0}, "on_each_pair's_order": {"agree": 1, "disagree": 0}, "mean_difference": -0.17, "mean_absolute_difference_as_percent_of_the_mean_size": 27.4, "mean_absolute_difference_in_changes_between_members_as_percent_of_their_mean_size": 6.5}}}]}